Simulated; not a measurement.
{"formula": "K4Np3VTe8", "space_group": "R-3m", "property": "Bader charges", "method": {"name": "r²SCAN+rVV10, with Bader's analysis of the density", "program": "our DFT code", "known_error": "In our tests on over 100 crystals, our DFT code's and VASP's mean charges of an element differed by 0.01 e in the median, and by about 0.3 e at most, in perchlorates, where our DFT code's match a calculation with all the electrons."}, "notes": ["A Bader charge is not an oxidation state: in a salt it's usually smaller, and in an alloy it also counts how the atoms share the space.", "Our own script averages the atoms' charges, and gives any maximum of the density on a bond between two like atoms of a non-metal or metalloid to those atoms.", "Electrons between the atoms, as in an electride, count as an atom's unless the density has a maximum there.", "The values leave out spin–orbit coupling.", "The remaining notes are on the crystal's structure and ground state.", "A partly filled 5f shell has several states in r²SCAN, and a calculation can end in one that is up to 0.1 eV per atom above the lowest, with another gap and another ranking of the magnetic orders. In our tests, r²SCAN's volumes for metals with moments on uranium, plutonium or americium ran from 6% too small to 15% too large.", "The ground state's moments on neptunium are the spins alone, without the orbital moments that spin–orbit coupling brings. The real moments on neptunium, and their order, may be quite different, and in many such metals they vanish.", "r²SCAN+rVV10 can give a metal moments that are too large, or that the real one lacks, and can choose the wrong order."], "caution": "The crystal's structure or ground state is in some doubt; see the notes after the results.", "structure": {"cell": {"a": 8.921, "c": 24.303}, "sites": [["K", "3a", 0, 0, 0], ["K", "9e", 0.5, 0, 0], ["Np", "9d", 0.5, 0, 0.5], ["V", "3b", 0, 0, 0.5], ["Te", "6c", 0, 0, 0.2392], ["Te", "18h", 0.1586, 0.8414, 0.5688]], "relaxed_in": "r²SCAN+rVV10", "starting_structure": "a calculated one from the Alexandria database"}, "values": {"mean_charges_e": {"K": 0.79, "Np": 1.68, "V": 1.15, "Te": -1.17}, "mean_basin_volumes_Å3": {"K": 22.4, "Np": 23.5, "V": 14.8, "Te": 48.0}}, "ground_state": {"method": "r²SCAN+rVV10", "program": "our DFT code", "energy_above_hull_meV_per_atom": 29, "magnetic_order": "antiferromagnetic", "kind_of_order_is_decided_in_this_method": false}, "notes_on_the_results": {"notes": ["The remaining notes are on the crystal's structure and ground state.", "The magnetic order is undecided, since the lowest states are too close to rank with confidence.", "The ground state's Fermi level lies about 0.5 eV below a gap of about 0.7 eV, with 2 holes between them for every 32 atoms. DFT can miss strong correlation in the 5f bands of neptunium, so the real states at the Fermi level may be quite different."]}, "run_times": {"this_property": ["Our DFT code, r²SCAN+rVV10 single point with Bader charges (32 atoms, 256 k-points, spin-polarised): 16 min on 32 vCPUs (Intel Xeon)."]}}